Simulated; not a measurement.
{"formula": "Ba6MgGa2", "space_group": "Immm", "property": "electric field gradients and quadrupole couplings", "method": {"name": "r²SCAN", "program": "dft", "known_error": "In our tests on 74 crystals, none a known magnet or with a U, 83 quadrupole couplings lay typically 10% from the measured ones, but small ones can be far off, and in four salts with nearly degenerate d orbitals Fe's Mössbauer splittings were mostly 1.6 to 3 times too large."}, "notes": ["The gradients are for atoms at rest. Vzz is the tensor's principal value of largest size. A coupling is the size of eQVzz/h, for the isotope's tabulated quadrupole moment Q (Stone, IAEA, INDC(NDS)-0833, 2021). A site's number counts its element's sites in the structure's order."], "caution": "Some of these results are doubtful; see the notes after them.", "structure": {"cell": {"a": 11.464, "b": 11.78, "c": 12.362}, "sites": [["Ba", "8l", 0, 0.192, 0.2409], ["Ba", "8m", 0.3257, 0, 0.3311], ["Ba", "8n", 0.2793, 0.1804, 0], ["Mg", "2a", 0, 0, 0], ["Mg", "2c", 0.5, 0.5, 0], ["Ga", "4g", 0, 0.3291, 0], ["Ga", "4j", 0.5, 0, 0.1012]], "relaxed_in": "r²SCAN", "starting_structure": "a calculated one from the Alexandria database"}, "values": {"sites": {"Ba1": {"Vzz_1e21_V_per_m2": 6.31, "asymmetry": 0.92, "isotope": "137Ba", "quadrupole_coupling_size_MHz": 36.0, "highest_NQR_line_MHz": 20.4}, "Ba2": {"Vzz_1e21_V_per_m2": 3.03, "asymmetry": 0.86, "isotope": "137Ba", "quadrupole_coupling_size_MHz": 17.3, "highest_NQR_line_MHz": 9.64}, "Ba3": {"Vzz_1e21_V_per_m2": -14.8, "asymmetry": 0.21, "isotope": "137Ba", "quadrupole_coupling_size_MHz": 84.5, "highest_NQR_line_MHz": 42.5}, "Mg1": {"Vzz_1e21_V_per_m2": -0.31, "asymmetry": 0.27, "isotope": "25Mg", "quadrupole_coupling_size_MHz": 1.5, "highest_NQR_line_MHz": 0.443}, "Mg2": {"Vzz_1e21_V_per_m2": -0.56, "asymmetry": 0.93, "isotope": "25Mg", "quadrupole_coupling_size_MHz": 2.68, "highest_NQR_line_MHz": 0.718}, "Ga1": {"Vzz_1e21_V_per_m2": 7.91, "asymmetry": 0.2, "Vzz_axis": "along b", "isotope": "69Ga", "quadrupole_coupling_size_MHz": 32.7, "highest_NQR_line_MHz": 16.5}, "Ga2": {"Vzz_1e21_V_per_m2": -8.12, "asymmetry": 0.26, "Vzz_axis": "along c (towards a neighbouring Ga)", "isotope": "69Ga", "quadrupole_coupling_size_MHz": 33.6, "highest_NQR_line_MHz": 17.0}}}, "ground_state": {"method": "r²SCAN", "program": "dft", "energy_above_hull_meV_per_atom": 25, "magnetic_order": "antiferromagnetic"}, "notes_on_the_results": {"notes": ["By Löwdin's projections, Ga1's p orbital along the axis of Vzz holds 0.68 electrons, and the two across it 0.84 each on average; Ga2's p orbital along the axis of Vzz holds 0.85 electrons, and the two across it 0.75 each on average. These counts move charge from anions to cations, so they compare only between sites with like neighbours, and to about 0.03 electron. In our tests an imbalance of under 0.2 electron followed the gradient poorly.", "At Ba1, Ba2, Ba3, Mg1 and Mg2, a coarser mesh of k-points may change the gradient by up to a quarter, or by 0.04 × 10²¹ V/m² where it is small.", "The gradients are those of the magnetic state, whose order, uneven filling of the orbitals or slight distortion can give a site a gradient or an asymmetry that the structure's symmetry forbids. Where it makes a site's atoms differ, the largest is given. Vzz runs from −5.49 to +6.31 at Ba1 and from +0.84 to +3.03 at Ba2. An NQR line leaves out the hyperfine field of that order, which would split it.", "Where the asymmetry is near 1, Vzz's sign and axis say little.", "The remaining notes are on the crystal's structure and ground state.", "DFT often gives a metal weak moments that the real one lacks, so this one's may not be real.", "In its magnetic order, a distortion shifts atoms by up to 0.03 Å, which is averaged out in the structure that is given."]}, "run_times": {"this_property": ["r²SCAN single point with electric field gradients, with its SCF unconverged, 4 runs (36 atoms, spin-polarised): from 23 min (32 k-points) to 1.8 h (60 k-points) on 16 vCPUs (Intel Xeon), summing to 4.4 h.", "r²SCAN single point with electric field gradients, 2 runs (36 atoms, spin-polarised): 28 min (32 k-points) and 63 min (60 k-points) on 32 vCPUs (Intel Xeon).", "r²SCAN single point, with its SCF unconverged (36 atoms, 64 k-points, spin-polarised): 64 min on 16 vCPUs (Intel Xeon).", "r²SCAN single point (36 atoms, 64 k-points, spin-polarised): 63 min on 32 vCPUs (Intel Xeon).", "Together these used 170 vCPU-hours."]}}